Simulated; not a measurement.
{"formula": "Ti2NbRh2Al5", "space_group": "P4/mbm", "property": "plasma frequency and Fermi velocity", "method": {"name": "r²SCAN", "program": "The DFT code and BoltzTraP2 26.3.1", "known_error": "In our tests on 28 metals, its plasma frequencies missed the measured ones by 13% in the median and were mostly too high, most of all in the magnets Fe and FeSn, at 1.7 and 2.6 times the measured."}, "notes": ["BoltzTraP2 interpolated the bands from 1152 irreducible k-points. The sums over the Fermi surface are at 300 K, without spin–orbit coupling. The plasma frequency is Drude's, unscreened. All electrons are taken to have one mean free path λ, which isn't calculated. Correlations that make electrons heavier are left out."], "values": {"plasma_frequency_eV": 1.91, "rms_fermi_velocity_1e5_m_per_s": 2.91, "resistivity_times_mean_free_path_1e-16_ohm_m2": 41.6, "lowest_plasma_frequency_eV": 1.84, "highest_plasma_frequency_eV": 1.95, "resistivity_times_mean_free_path_along_best_axis_1e-16_ohm_m2": 39.0, "resistivity_times_mean_free_path_along_worst_axis_1e-16_ohm_m2": 48.1}, "structure": {"cell": {"a": 8.781, "c": 4.056}, "sites": [["Ti", "4g", 0.1739, 0.6739, 0], ["Nb", "2a", 0, 0, 0], ["Rh", "4g", 0.376, 0.876, 0], ["Al", "2c", 0, 0.5, 0.5], ["Al", "8j", 0.07, 0.2072, 0.5]], "relaxed_in": "r²SCAN", "starting_structure": "a calculated one from the Alexandria database"}, "ground_state": {"method": "r²SCAN", "program": "dft", "energy_above_hull_meV_per_atom": 76, "magnetic_order": "none"}, "notes_on_the_results": {"notes": ["The plasma frequency is 1.95 eV in the ab plane and 1.84 along c, with a root mean square of 1.91. On their own k-mesh, these sums have 0.26 states per eV and atom at the Fermi level.", "The resistivity times λ is 39.0 × 10⁻¹⁶ Ω m² in the ab plane and 48.1 along c, with a harmonic mean of 41.6."]}, "run_times": {"this_property": ["r²SCAN single point with band energies, 10 runs (20 atoms, 160 k-points): from 10 s (bands at 36 k-points) to 42 s (bands at 320 k-points) on 16 vCPUs, summing to 4.4 min.", "BoltzTraP2, band interpolation and Boltzmann transport, 5 runs (20 atoms, 8 bands): from 2 s (80 irreducible k-points) to 10 s (1,152 irreducible k-points) on 4 vCPUs, summing to 22 s.", "Together these used 72 vCPU-minutes."]}}